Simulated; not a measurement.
{"formula": "Cu2CdSiSeS3", "space_group": "Cm", "property": "point defect", "of": {"defect": "N on S's site", "site": ["S", "2a", 0.8945, 0, 0.7394]}, "method": {"name": "r²SCAN supercell at one k-point, searched from several starting structures in PBEsol, corrected for its size, and set against HSE06's band edges", "program": "VASP 6.6.1, with our DFT code for the band edges and the permittivity, and pydefect 0.10.1 for the correction", "known_error": "Twenty-four acceptors' levels were 0.26 eV from measured ones on average, and mostly too deep, and localised holes were up to 0.8 eV too deep; formation energies were 0.5 eV off for Schottky and Frenkel pairs, nearly all in halides, and a like calculation of neutral oxygen vacancies was 0.8 eV off."}, "notes": ["Charges from +1 to −1 were calculated, in a supercell of 48 atoms whose images lie 10.1 Å apart. There, at one mean-value k-point, away from Γ, VASP relaxed eleven defect structures with PBEsol, and then, with r²SCAN, the best at each charge that the defect held. A relaxation stops, often at its first step in the second functional, once it is predicted to gain under 4 meV more in the first or 8 meV in the second, and that gain is counted. One that runs out of steps may have up to 50 meV left. The size correction (after Kumagai and Oba) uses a static permittivity of 9.2 to 10.3 by axis. Of two sites it is on the one that is lowest at a charge of −1, by 0.03 eV in PBEsol. Its other charges were started only there, and on another site its levels may differ.", "N₂ is taken as no richer than at 1000 K and 1 bar, and all else is at 0 K.", "Only the nearest neighbours are listed, so longer bonds may be left out.", "The remaining notes are on the crystal's structure and ground state.", "r²SCAN puts Cu's and Ag's filled d levels too high, so such a compound's gap is typically 0.6 to 1.1 eV too narrow, and can close."], "caution": "Some of these results are doubtful; see the notes after them.", "structure": {"cell": {"a": 7.823, "b": 7.805, "c": 6.473, "beta": 126.49}, "sites": [["Cu", "4b", 0, 0.2357, 0], ["Cd", "2a", 0.4908, 0, 0.4784], ["Si", "2a", 0.9813, 0, 0.4806], ["Se", "2a", 0.3443, 0, 0.7537], ["S", "2a", 0.8945, 0, 0.7394], ["S", "4b", 0.3595, 0.2823, 0.2265]], "relaxed_in": "r²SCAN", "starting_structure": "a calculated one from the Open Quantum Materials Database"}, "values": {"host_band_gap_eV": 2.09, "stable_charges": [0, -1], "further_charges_may_be_stable": true, "transition_levels": [{"charges": "0/-1", "above_valence_band_eV": 0.7, "below_conduction_band_eV": 1.39, "kind": "hole localised at the defect"}], "formation_energy_with_fermi_level_at_valence_band_top_eV": {"0": 2.94, "-1": 3.64}, "formation_energy_with_fermi_level_in_mid_gap_eV": 2.6, "growth_for_these_energies": {"favours_the_defect": "most", "chemical_potentials_from_elements_at_0_K_eV": {"N": -2.03, "S": -1.0}, "in_equilibrium_with": ["the phases into which the crystal would decompose, in its place", "solid Cu₄Si from our own calculations", "solid SiS₂ from the Materials Project", "solid Cu₅Si₂S₇ (structure by analogy)", "solid Si₃N₄ from the Materials Project"]}, "unpaired_electrons": {"0": 1, "-1": 0}, "capture_of_a_carrier": {"charge_before": 0, "captures": "electron", "zero_phonon_line_eV": 1.39, "relaxation_energy_eV": 0.18, "mean_phonon_energy_meV": 46, "huang_rhys_factor": null, "classical_barrier_to_nonradiative_capture_eV": 2.05, "emission_peak_if_radiative_eV": 1.21, "emission_width_at_300_K_eV": 0.25}}, "ground_state": {"method": "r²SCAN", "program": "our DFT code", "energy_above_hull_meV_per_atom": 14, "magnetic_order": "none"}, "notes_on_the_results": {"notes": ["Aligned by the mean electrostatic potential, HSE06's valence-band top lies 0.71 eV below r²SCAN's, and its conduction-band bottom 0.12 eV above r²SCAN's, whose gap is 1.25 eV with the supercell's settings. Unless it is said below, a deep level stays put while those edges move, so its depth changes by that edge's shift.", "At the level (0/−1) the hole is localised on a pair of Cu that were 2.98 Å apart. Its energy is taken from the orbital that it empties, in the distorted cell with that orbital filled, since r²SCAN would spread it out, and moves with the valence-band top from r²SCAN to HSE06. It isn't known whether the defect can turn positive, since no starting structure put a second hole into the first one's distortion.", "At a charge of −1, it has 1 Si at 1.69 Å, 2 Cu at 1.98 Å and 1 Cd at 2.20 Å, where S had 1 Si at 2.15 Å, 2 Cu at 2.29 Å and 1 Cd at 2.55 Å. At a charge of 0 the defect has the localised hole. It is shared by two Cu, which close from 2.98 to 2.67 Å and hold 33% of its orbital each.", "These energies put the crystal 14 meV per atom above its competing phases of other formulas, which is within the functional's error, so it is taken as level with them, which narrows the chemical potentials' range or fixes them.", "At a charge of 0 the defect can capture an electron from the conduction-band bottom, which frees 1.39 eV. The atoms then move, by 5.3 amu^½ Å in mass-weighted distance, and give 0.18 eV to phonons, so the emission peaks at 1.21 eV. Of that relaxation, 0.07 eV is the correction for the cell's size, mostly for the ions' polarisation beyond it. The motion and its forces are only those within the cell. By the forces that set off that motion, the phonons' mean energy is 46 meV, and so the Huang–Rhys factor is 3.9. That makes the band 0.21 eV wide at half its height in the cold, and 0.25 eV at 300 K. The two states' parabolas cross 2.0 eV up, which is the classical barrier to capture without light. Any error in HSE06's gap passes into these energies. Stiff modes rule the phonons' mean energy, and far softer ones the atoms' motion, so that Huang–Rhys factor can't be trusted. In our tests in GaN, this method's emission peaks were 0.15 to 0.9 eV too low.", "With the Fermi level at the valence-band top, the formation energy is 4.33 eV at a charge of +1. By these runs that charge is never stable, and in a larger cell the defect may not keep it."]}, "run_times": {"this_property": ["Our DFT code, r²SCAN single point (8 atoms, 60 k-points): 7 s on 4 vCPUs (AMD EPYC 9R45).", "Our DFT code, HSE06 single point with band energies (8 atoms, 100 k-points, bands at 3 k-points): 95 s on 16 vCPUs (AMD EPYC).", "Our DFT code, r²SCAN single point with band energies (8 atoms, 128 k-points, bands at 4 k-points): 14 s on 4 vCPUs (AMD EPYC).", "Our DFT code, r²SCAN DFPT Γ-point phonons, permittivity and Born charges with their ground state (8 atoms, 128 k-points, further k-points of its own for the field's response): 3.9 min on 16 vCPUs (Intel Xeon).", "pydefect, finite-size charge corrections, 14 runs: 2 to 3 s each on 4 vCPUs, summing to 34 s.", "Its runs, timed or not, include those on the perfect crystal, and any on an element, but not those behind its hull of competing phases."]}}